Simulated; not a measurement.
{"material": "Imma BaAg₂(011) on Cmcm Nb₂B₃(010)", "family": "joints between two conductors", "design": {"substrate": "Nb2B3", "film": "BaAg2", "fit": 1}, "method": "One abrupt interface between two stoichiometric slabs in vacuum, at 0 K, with the film strained to the substrate. Indices are on the axes of each space group's standard setting. Each crystal was relaxed beforehand in r²SCAN+rVV10 in VASP. The learned potential PET-MAD ranked its faces and endings, and with D3 chose the arrangement, and but for magnetic metals and some other magnets set the film's thinning and inner displacements and each slab's far face, which DFT holds as they are. r²SCAN+rVV10 in our DFT code (PAW, 480 eV, dipole correction) relaxed up to 6 Å on each side of the interface, and the same atoms of each slab alone, for up to three pairs of endings. The values are those of the pair with the highest work of separation less the cost of its two cuts, which is the potential's less what the bare slabs gain in DFT.", "check_against_measurements": {"summary": "The works were compared with published values for 30 pairs. The 6 pairs of solid elements, whose values rest on estimated surface energies, were 0.27 J/m² off (root mean square), but the 24 of a metal on a carbide, nitride or boride, mostly measured as liquid drops and then raised by 28% (the median by which the solid metals' calculated surface energies exceed their liquids' measured surface tensions), were 1.3 J/m² too high on average, and their differences hardly beat predicting none (1.15 against 1.26 J/m²). The work functions of 41 faces, nearly all of elements, were 0.31 eV off, and 0.11 eV too low on average. Works between other compounds, and the distance, are unchecked. About a fifth of the library was added after this comparison: most of its magnets, ordered alloys and semimetals, every crystal of over 24 atoms, and those with Pr, Nd or a noble gas.", "properties": {"work of separation": {"bar": "missed, with an error in a change of 1.18 J/m², against a bar of 0.45 and 1.44 for predicting no change", "least_change_taken_as_resolved": "1.45 J/m²"}, "contact potential": {"bar": "missed, with an error in a change of 0.41 eV, against a bar of 0.30 and 0.82 for predicting no change", "least_change_taken_as_resolved": "0.45 eV"}}}, "warnings": ["Nothing tests how far the two crystals would react in time, or whether this interface could be grown. Other faces, endings or oxygen contents can give very different values."], "caution": "Some of these results are doubtful; see the notes after them.", "substrate": {"formula": "Nb2B3", "space_group": "Cmcm", "lattice_lengths_A": [3.302, 19.476, 3.123], "face": "(010)", "cells_in_the_ending": 1, "outer_planes_before_relaxing": "Nb, B at 0.7 Å, B at 1.7 Å, Nb at 2.6 Å", "on_the_relaxed_bare_face": "each element's outermost atom lies at a depth of 0.0 Å for Nb and 0.7 Å for B", "bare_work_function_eV": 4.16}, "film": {"formula": "BaAg2", "space_group": "Imma", "lattice_lengths_A": [4.95, 7.989, 8.359], "face": "(011)", "cells_in_the_ending": 1, "outer_planes_before_relaxing": "BaAg, Ag at 1.1 Å, Ag at 2.3 Å", "on_the_relaxed_bare_face": "each element's outermost atom lies at a depth of 0.0 Å for Ba and 0.5 Å for Ag", "note": "The lattice lengths are the unstrained crystal's, and the bare levels the strained film's.", "bare_work_function_eV": 2.32}, "fit": "3 cells of BaAg₂(011) on 8 of Nb₂B₃(010), with [11-1] along [001], in 82.5 Å² and 196 atoms; the film is strained by +0.1% and −4.0% in the plane and +2.1% along its normal", "values": {"work_of_separation_J_per_m2": 1.85, "shortest_distance_across_A": 2.56, "contact_potential_eV": -1.84}, "standard_errors": {}, "definitions": {"work_of_separation_J_per_m2": "The energy to part the interface into two relaxed slabs, with the film still strained.", "shortest_distance_across_A": "The shortest distance between an atom of the substrate and one of the film.", "contact_potential_eV": "The film's work function less the substrate's, on the bare faces that join."}, "search": ["the learned potential PET-MAD, with D3's dispersion, relaxed 32 placings, and has a work of separation of 1.93 J/m² for this one", "Nb₂B₃ ends, before relaxing and in one cell of its face, in Nb, B at 0.7 Å, B at 1.7 Å, Nb at 2.6 Å", "BaAg₂ ends, before relaxing and in one cell of its face, in BaAg, Ag at 1.1 Å, Ag at 2.3 Å"], "other_endings": [], "bonding": "shortest distance across 2.56 Å (Ag–B, the film's atom first); contacts within 1.17 times their covalent radii and 0.7 Å of both atoms' shortest: Ag–B 1.2 per nm² at 2.56 Å, Ag–Nb 24.2 per nm² at 2.84–3.27 Å, Ba–Nb 1.2 per nm² at 3.46 Å", "structure": {"cell_A": [[6.247, 0.0, 0.0], [0.0, 13.207, 0.0], [0.0, 0.0, 43.2]], "symbols": "Nb B B Nb B B Nb B B Nb Nb B B Nb B B Nb B B Nb Nb B B Nb B B Nb B B Nb Nb B B Nb B B Nb B B Nb Nb B B Nb B B Nb B B Nb Nb B B Nb B B Nb B B Nb Nb B B Nb B B Nb B B Nb Nb B B Nb B B Nb B B Nb Nb B B Nb B B Nb B B Nb Nb B B Nb B B Nb B B Nb Nb B B Nb B B Nb B B Nb Nb B B Nb B B Nb B B Nb Nb B B Nb B B Nb B B Nb Nb B B Nb B B Nb B B Nb Nb B B Nb B B Nb B B Nb Nb B B Nb B B Nb B B Nb Ba Ag Ag Ag Ag Ba Ba Ag Ag Ag Ag Ba Ba Ag Ag Ag Ag Ba Ba Ag Ag Ag Ag Ba Ba Ag Ag Ag Ag Ba Ba Ag Ag Ag Ag Ba", "substrate_atoms": 160, "positions_from_the_learned_potential_A": [[0.78, 1.65, 6.76], [2.34, 3.3, 7.46], [0.78, 3.3, 8.4], [2.34, 1.65, 9.31], [0.78, 3.3, 10.2], [2.34, 3.3, 11.09], [0.78, 1.65, 11.97], [2.34, 3.3, 12.88], [0.78, 3.3, 13.84], [2.34, 1.65, 14.57], [0.78, 3.3, 16.42], [2.34, 1.65, 17.15], [0.78, 1.65, 18.11], [2.34, 3.3, 19.02], [0.78, 1.65, 19.89], [2.34, 1.65, 20.79], [0.78, 0.0, 21.67], [2.34, 1.65, 22.59], [0.78, 1.65, 23.49], [2.32, 0.02, 24.25], [0.78, 4.95, 6.76], [2.34, 6.6, 7.46], [0.78, 6.6, 8.4], [2.34, 4.95, 9.31], [0.78, 6.6, 10.2], [2.34, 6.6, 11.09], [0.78, 4.95, 11.97], [2.34, 6.6, 12.88], [0.78, 6.6, 13.84], [2.34, 4.95, 14.57], [0.78, 6.6, 16.42], [2.34, 4.95, 17.15], [0.78, 4.95, 18.11], [2.34, 6.6, 19.02], [0.78, 4.95, 19.9], [2.34, 4.95, 20.79], [0.78, 3.3, 21.68], [2.34, 4.94, 22.6], [0.78, 4.94, 23.5], [2.34, 3.28, 24.27], [0.78, 8.25, 6.76], [2.34, 9.9, 7.46], [0.78, 9.9, 8.4], [2.34, 8.25, 9.31], [0.78, 9.9, 10.2], [2.34, 9.9, 11.09], [0.78, 8.25, 11.97], [2.34, 9.91, 12.88], [0.78, 9.91, 13.84], [2.34, 8.25, 14.57], [0.78, 9.91, 16.42], [2.34, 8.25, 17.15], [0.78, 8.25, 18.11], [2.34, 9.91, 19.02], [0.78, 8.25, 19.9], [2.34, 8.25, 20.8], [0.78, 6.6, 21.69], [2.35, 8.25, 22.61], [0.79, 8.25, 23.5], [2.37, 6.58, 24.26], [0.78, 11.55, 6.76], [2.34, 13.2, 7.46], [0.78, 13.2, 8.4], [2.34, 11.55, 9.31], [0.78, 13.2, 10.2], [2.34, 13.21, 11.09], [0.78, 11.56, 11.97], [2.34, 13.21, 12.88], [0.78, 13.21, 13.84], [2.34, 11.56, 14.57], [0.78, 13.21, 16.42], [2.34, 11.56, 17.15], [0.78, 11.56, 18.11], [2.34, 13.21, 19.02], [0.78, 11.55, 19.9], [2.34, 11.56, 20.79], [0.78, 9.91, 21.69], [2.34, 11.56, 22.6], [0.79, 11.57, 23.54], [2.37, 9.93, 24.26], [3.91, 1.65, 6.76], [5.47, 3.3, 7.46], [3.9, 3.3, 8.4], [5.47, 1.65, 9.31], [3.9, 3.3, 10.2], [5.46, 3.3, 11.09], [3.9, 1.65, 11.97], [5.47, 3.3, 12.88], [3.9, 3.3, 13.84], [5.47, 1.65, 14.57], [3.9, 3.3, 16.42], [5.47, 1.65, 17.15], [3.9, 1.65, 18.11], [5.47, 3.3, 19.02], [3.9, 1.65, 19.89], [5.47, 1.65, 20.79], [3.91, 0.0, 21.68], [5.46, 1.65, 22.59], [3.9, 1.65, 23.49], [5.5, 0.02, 24.26], [3.91, 4.95, 6.76], [5.47, 6.6, 7.46], [3.9, 6.6, 8.4], [5.47, 4.95, 9.31], [3.9, 6.6, 10.2], [5.46, 6.6, 11.09], [3.9, 4.95, 11.97], [5.47, 6.6, 12.88], [3.9, 6.6, 13.84], [5.47, 4.95, 14.57], [3.9, 6.6, 16.42], [5.47, 4.95, 17.15], [3.9, 4.95, 18.11], [5.47, 6.6, 19.02], [3.9, 4.95, 19.9], [5.46, 4.95, 20.79], [3.91, 3.3, 21.68], [5.46, 4.94, 22.6], [3.9, 4.93, 23.53], [5.46, 3.28, 24.27], [3.91, 8.25, 6.76], [5.47, 9.9, 7.46], [3.9, 9.9, 8.4], [5.47, 8.25, 9.31], [3.9, 9.9, 10.2], [5.46, 9.9, 11.09], [3.9, 8.25, 11.97], [5.47, 9.91, 12.88], [3.9, 9.91, 13.84], [5.47, 8.25, 14.57], [3.9, 9.91, 16.42], [5.47, 8.25, 17.15], [3.9, 8.25, 18.11], [5.47, 9.91, 19.02], [3.9, 8.25, 19.9], [5.47, 8.25, 20.8], [3.9, 6.6, 21.68], [5.46, 8.26, 22.61], [3.91, 8.26, 23.55], [5.44, 6.59, 24.26], [3.91, 11.55, 6.76], [5.47, 13.2, 7.46], [3.9, 13.2, 8.4], [5.47, 11.55, 9.31], [3.9, 13.2, 10.2], [5.46, 13.21, 11.09], [3.9, 11.56, 11.97], [5.47, 13.21, 12.88], [3.9, 13.21, 13.84], [5.47, 11.56, 14.57], [3.9, 13.21, 16.42], [5.47, 11.56, 17.15], [3.9, 11.56, 18.11], [5.47, 13.21, 19.02], [3.9, 11.56, 19.9], [5.47, 11.55, 20.79], [3.91, 9.91, 21.68], [5.47, 11.56, 22.6], [3.91, 11.58, 23.48], [5.47, 9.92, 24.26], [3.55, 11.07, 36.44], [0.44, 9.76, 35.97], [0.5, 12.42, 35.31], [4.44, 0.16, 34.01], [2.44, 11.59, 33.0], [5.55, 10.29, 32.88], [4.3, 0.29, 29.71], [1.09, 12.31, 30.55], [5.37, 10.34, 29.55], [3.96, 11.62, 26.15], [3.91, 1.29, 26.27], [0.87, 11.85, 27.15], [5.63, 2.26, 36.44], [2.53, 0.96, 35.97], [2.58, 3.61, 35.31], [0.27, 4.56, 34.01], [4.52, 2.79, 33.0], [1.38, 1.48, 32.88], [0.08, 4.47, 30.39], [3.15, 3.31, 30.54], [1.35, 1.61, 29.07], [0.71, 2.02, 26.36], [0.69, 5.01, 26.14], [3.74, 4.35, 27.19], [1.47, 6.67, 36.44], [4.61, 5.36, 35.97], [4.66, 8.01, 35.31], [2.35, 8.96, 34.01], [0.36, 7.19, 33.0], [3.47, 5.89, 32.88], [2.18, 9.15, 30.53], [5.4, 7.65, 30.39], [3.14, 6.06, 29.75], [0.91, 6.78, 28.26], [0.84, 8.3, 26.05], [4.04, 8.26, 27.18]], "relaxed_positions_A": [[0.78, 1.65, 6.76], [2.34, 3.3, 7.46], [0.78, 3.3, 8.4], [2.34, 1.65, 9.31], [0.78, 3.3, 10.2], [2.34, 3.3, 11.09], [0.78, 1.65, 11.97], [2.34, 3.3, 12.88], [0.78, 3.3, 13.84], [2.34, 1.65, 14.57], [0.78, 3.3, 16.42], [2.34, 1.65, 17.15], [0.78, 1.65, 18.11], [2.34, 3.3, 19.02], [0.78, 1.65, 19.92], [2.34, 1.65, 20.8], [0.78, -0.01, 21.7], [2.34, 1.65, 22.63], [0.77, 1.65, 23.51], [2.32, 0.03, 24.3], [0.78, 4.95, 6.76], [2.34, 6.6, 7.46], [0.78, 6.6, 8.4], [2.34, 4.95, 9.31], [0.78, 6.6, 10.2], [2.34, 6.6, 11.09], [0.78, 4.95, 11.97], [2.34, 6.6, 12.88], [0.78, 6.6, 13.84], [2.34, 4.95, 14.57], [0.78, 6.6, 16.42], [2.34, 4.95, 17.15], [0.78, 4.95, 18.11], [2.34, 6.6, 19.02], [0.78, 4.95, 19.92], [2.34, 4.95, 20.81], [0.78, 3.3, 21.71], [2.34, 4.94, 22.65], [0.78, 4.93, 23.53], [2.32, 3.28, 24.3], [0.78, 8.25, 6.76], [2.34, 9.9, 7.46], [0.78, 9.9, 8.4], [2.34, 8.25, 9.31], [0.78, 9.9, 10.2], [2.34, 9.9, 11.09], [0.78, 8.25, 11.97], [2.34, 9.91, 12.88], [0.78, 9.91, 13.84], [2.34, 8.25, 14.57], [0.78, 9.91, 16.42], [2.34, 8.25, 17.15], [0.78, 8.25, 18.11], [2.34, 9.91, 19.02], [0.78, 8.26, 19.92], [2.34, 8.25, 20.81], [0.78, 6.6, 21.71], [2.35, 8.25, 22.66], [0.79, 8.25, 23.52], [2.37, 6.58, 24.29], [0.78, 11.55, 6.76], [2.34, 13.2, 7.46], [0.78, 13.2, 8.4], [2.34, 11.55, 9.31], [0.78, 13.2, 10.2], [2.34, 13.21, 11.09], [0.78, 11.56, 11.97], [2.34, 13.21, 12.88], [0.78, 13.21, 13.84], [2.34, 11.56, 14.57], [0.78, 13.21, 16.42], [2.34, 11.56, 17.15], [0.78, 11.56, 18.11], [2.34, 13.21, 19.02], [0.78, 11.55, 19.92], [2.34, 11.56, 20.81], [0.78, 9.91, 21.71], [2.34, 11.56, 22.66], [0.78, 11.57, 23.6], [2.37, 9.91, 24.3], [3.91, 1.65, 6.76], [5.47, 3.3, 7.46], [3.9, 3.3, 8.4], [5.47, 1.65, 9.31], [3.9, 3.3, 10.2], [5.46, 3.3, 11.09], [3.9, 1.65, 11.97], [5.47, 3.3, 12.88], [3.9, 3.3, 13.84], [5.47, 1.65, 14.57], [3.9, 3.3, 16.42], [5.47, 1.65, 17.15], [3.9, 1.65, 18.11], [5.47, 3.3, 19.02], [3.9, 1.65, 19.91], [5.46, 1.65, 20.8], [3.9, 0.0, 21.71], [5.46, 1.65, 22.63], [3.9, 1.66, 23.52], [5.49, 0.03, 24.3], [3.91, 4.95, 6.76], [5.47, 6.6, 7.46], [3.9, 6.6, 8.4], [5.47, 4.95, 9.31], [3.9, 6.6, 10.2], [5.46, 6.6, 11.09], [3.9, 4.95, 11.97], [5.47, 6.6, 12.88], [3.9, 6.6, 13.84], [5.47, 4.95, 14.57], [3.9, 6.6, 16.42], [5.47, 4.95, 17.15], [3.9, 4.95, 18.11], [5.47, 6.6, 19.02], [3.9, 4.95, 19.92], [5.46, 4.95, 20.81], [3.9, 3.3, 21.7], [5.46, 4.95, 22.65], [3.9, 4.93, 23.57], [5.46, 3.28, 24.31], [3.91, 8.25, 6.76], [5.47, 9.9, 7.46], [3.9, 9.9, 8.4], [5.47, 8.25, 9.31], [3.9, 9.9, 10.2], [5.46, 9.9, 11.09], [3.9, 8.25, 11.97], [5.47, 9.91, 12.88], [3.9, 9.91, 13.84], [5.47, 8.25, 14.57], [3.9, 9.91, 16.42], [5.47, 8.25, 17.15], [3.9, 8.25, 18.11], [5.47, 9.91, 19.02], [3.9, 8.25, 19.92], [5.47, 8.25, 20.81], [3.9, 6.61, 21.7], [5.46, 8.25, 22.66], [3.91, 8.25, 23.59], [5.44, 6.59, 24.28], [3.91, 11.55, 6.76], [5.47, 13.2, 7.46], [3.9, 13.2, 8.4], [5.47, 11.55, 9.31], [3.9, 13.2, 10.2], [5.46, 13.21, 11.09], [3.9, 11.56, 11.97], [5.47, 13.21, 12.88], [3.9, 13.21, 13.84], [5.47, 11.56, 14.57], [3.9, 13.21, 16.42], [5.47, 11.56, 17.15], [3.9, 11.56, 18.11], [5.47, 13.21, 19.02], [3.91, 11.55, 19.92], [5.47, 11.55, 20.81], [3.91, 9.89, 21.71], [5.48, 11.56, 22.66], [3.91, 11.58, 23.52], [5.46, 9.91, 24.3], [3.51, 11.13, 36.53], [0.4, 9.83, 36.06], [0.45, 12.48, 35.39], [4.39, 0.22, 34.09], [2.4, 11.66, 33.08], [5.5, 10.36, 32.96], [4.27, 0.31, 29.7], [1.07, 12.35, 30.61], [5.38, 10.37, 29.61], [4.0, 11.61, 26.21], [3.89, 1.27, 26.31], [0.93, 11.81, 27.25], [5.59, 2.33, 36.53], [2.48, 1.02, 36.06], [2.54, 3.68, 35.39], [0.23, 4.63, 34.09], [4.48, 2.85, 33.08], [1.34, 1.55, 32.96], [0.06, 4.54, 30.46], [3.14, 3.33, 30.63], [1.33, 1.66, 29.1], [0.74, 1.98, 26.39], [0.65, 5.03, 26.22], [3.69, 4.28, 27.31], [1.42, 6.73, 36.53], [4.56, 5.43, 36.06], [4.62, 8.08, 35.39], [2.31, 9.03, 34.09], [0.32, 7.25, 33.08], [3.42, 5.95, 32.96], [2.2, 9.19, 30.62], [5.38, 7.71, 30.49], [3.17, 6.08, 29.82], [0.95, 6.85, 28.34], [0.86, 8.27, 26.08], [4.07, 8.27, 27.27]], "largest_force_eV_per_A": 0.032}, "notes_on_the_results": {"warnings": ["The joined cell has rearranged, moving an atom of Ag in BaAg₂ by 2.7 Å, and another search could end elsewhere.", "The crystals have begun to react or mix, and the values include that. These atoms have lost at least half of their shortest bonds to their own crystal, and are bonded to the other: 1 Ag of BaAg₂ (from Ag to Nb)."]}, "run_times": ["structure search with the learned potential PET-MAD and D3 (196 atoms): 575 s on 16 vCPUs (AMD EPYC).", "r²SCAN+rVV10 relaxation of a slab in our DFT code, 3 runs (36 to 196 atoms): 83 to 2,959 s each on 16 vCPUs (AMD EPYC).", "r²SCAN+rVV10 single point of a slab in our DFT code (196 atoms): 813 s on 60 vCPUs (AMD EPYC).", "r²SCAN+rVV10 single point of a slab in our DFT code, 2 runs (36 to 160 atoms): 153 to 667 s each on 16 vCPUs (AMD EPYC)."]}